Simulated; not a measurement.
{"formula": "Sc4Ni2Ru", "space_group": "R-3m", "property": "optical response and colour of a metal", "method": {"name": "r²SCAN", "program": "dft", "known_error": "In our tests on 21 metals, its reflectance near 633 nm missed the measured one by 4 percentage points in the median, but by 19 to 28 in copper, TiN and AuAl₂, and in an earlier test by 38 in VN."}, "notes": ["The spectrum is that of independent particles, without local fields or spin–orbit coupling. The free electrons' damping isn't calculated, but taken as 0.1 eV. The transitions between bands are smeared by 0.1 eV, and their lifetimes, which would smooth peaks and dips, are left out.", "A reflectance is a flat surface's at normal incidence, and the colour is that of its mirror reflection in daylight. They and ε are means over polarisations. The film is free-standing and has that mean ε, and the sunlight is AM1.5G. The sphere is far smaller than the wavelength, and a value for a range is a mean over photon energy. The dip is the lowest clear local minimum from 390 to 750 nm, and its place is only rough.", "The lowest plasmon is taken as the first energy at which ε₁ rises through zero with an ε₂ under 2, or under 5 if that zero is sharp. The strongest peak of energy loss can lie far higher. Over 8 eV ε₁ often grazes zero, so the plasmon can be many eV wide, and another zero could have counted. Its energy hasn't been tested against measurement."], "values": {"unscreened_plasma_energy_of_free_electrons_eV": 3.94, "least_unscreened_plasma_energy_over_polarisations_eV": 3.86, "polarisation_of_plasmon_and_onset": "none, as they are those of the mean ε", "lowest_plasmon_eV": 13.05, "interband_onset_eV": null, "reflectance_percent": {"450 nm": 44, "550 nm": 42, "633 nm": 41, "650 nm": 45}, "permittivity_at_633_nm": {"ε1": 0.16, "ε2": 9.3}, "dip_in_reflectance": {"wavelength_nm": 600, "reflectance_percent": 38}, "interband_ε2": {"0.5 eV": 38, "0.75 eV": 46, "1 eV": 39, "1.25 eV": 29, "1.5 eV": 21, "2 eV": 9.3, "3 eV": 12, "5 eV": 9.3}, "colour_CIELAB": {"L*": 70, "a*": -2, "b*": -3, "C*": 4}, "sunlight_absorbed_by_an_opaque_piece_percent": 45, "daylight_through_a_10_nm_film_percent": 35, "width_of_hyperbolic_range_eV": 0.0, "absorption_of_a_small_sphere_in_water_um2_per_um3": {"400 to 700 nm": 17, "700 to 1350 nm": 6.3}, "mean_interband_ε2_from_800_to_2500_nm": 35}, "structure": {"cell": {"a": 4.448, "c": 21.742}, "sites": [["Sc", "6c", 0, 0, 0.1252], ["Sc", "6c", 0, 0, 0.3772], ["Ni", "6c", 0, 0, 0.253], ["Ru", "3a", 0, 0, 0]], "relaxed_in": "r²SCAN", "starting_structure": "a calculated one from the Alexandria database"}, "ground_state": {"method": "r²SCAN", "program": "dft", "energy_above_hull_meV_per_atom": 46, "magnetic_order": "none"}, "notes_on_the_results": {"notes": ["The free electrons' plasma energy is 3.94 eV (3.9 across c and 4.1 along c). The mean ε₁ first rises through zero at 0.71 eV, but with an ε₂ of 49 that is too damped to count as a plasmon. The lowest zero that is sharp, or has little loss, is the plasmon at 13.05 eV.", "Up to 8 eV, the mean ε₂ of the transitions between bands has local peaks of 47 at 0.8 eV and 16 at 4.0 eV. It is already over 1 at 0.3 eV, the lowest energy that is looked at, so no onset is given. A clear window, in which it stays under 1 just above the plasmon, is looked for only where the plasmon lies under 5 eV.", "Between 0.5 and 5 eV, a small sphere of it in water absorbs with its most prominent peak at 1.91 eV, where its cross-section for each volume is 20 μm² per μm³ and ε is −1.2 + 9.2i for the polarisation that absorbs most. By 5 eV that cross-section has risen further, to 57. The sphere's plasmon needs ε₁ near −3.5 and a small ε₂.", "From 0.61 eV to 0.82 eV, ε₁ is negative for one polarisation and positive for another, and that is the widest of several such stretches. But to count as hyperbolic it has to be larger in size than ε₂ in both, and no such range is 0.05 eV wide. Within that stretch it comes nearest at 0.72 eV, where ε is 6.2 + 51i across c and −12 + 45i along c."]}, "run_times": {"this_property": ["r²SCAN single point with independent-particle optics (7 atoms, 500 k-points, 121 bands, k·p interpolation between the k-points): 69 s on 4 vCPUs (Intel Xeon)."]}}